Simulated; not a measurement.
{"formula": "Cs2ReO3Cl3", "space_group": "Pnma", "property": "band gap", "method": {"name": "HSE06, without phonons or spin–orbit coupling, but for the values that name the coupling", "program": "dft", "known_error": "In our tests on 25 oxides of early transition metals to which it gave 2 to 4 eV, HSE06 missed the measured gap, mostly an edge of absorption, by 0.4 eV on average, and was usually too wide."}, "notes": ["The change that spin–orbit coupling makes to the gap is from HSE06 made self-consistent with it.", "Coordinates of k are in the reciprocal axes of the conventional cell."], "structure": {"cell": {"a": 10.477, "b": 6.896, "c": 12.474}, "sites": [["Cs", "4c", 0.0365, 0.25, 0.1783], ["Cs", "4c", 0.3406, 0.25, 0.9086], ["Re", "4c", 0.3136, 0.25, 0.5658], ["O", "4c", 0.4174, 0.25, 0.6723], ["O", "8d", 0.1356, 0.5541, 0.9915], ["Cl", "4c", 0.118, 0.25, 0.4447], ["Cl", "8d", 0.1767, 0.0164, 0.6691]], "relaxed_in": "r²SCAN+rVV10", "starting_structure": "a calculated one from the Materials Project"}, "values": {"band_gap_eV": 3.59, "gap_type": "direct", "valence_top_at": "zone-boundary point k = (0.5, 0, 0.5)", "conduction_bottom_at": "zone-boundary point k = (0.5, 0, 0.5)", "least_direct_gap_eV": 3.59, "band_gap_with_spin_orbit_eV": 3.49, "least_direct_gap_with_spin_orbit_eV": 3.49}, "ground_state": {"method": "r²SCAN+rVV10", "program": "dft", "energy_above_hull_meV_per_atom": 0, "band_gap_eV": 2.66, "band_gap_with_spin_orbit_eV": 2.57, "magnetic_order": "none"}, "notes_on_the_results": {"notes": ["The conduction bands are as low at Γ, to within 0.01 eV."]}, "run_times": {"this_property": ["HSE06 single point with band energies (36 atoms, 12 k-points, bands at 8 k-points): 47 s on 32 vCPUs (AMD EPYC).", "HSE06 single point with band energies (36 atoms, 4 k-points, bands at 1 k-point): 23 s on 16 vCPUs (AMD EPYC).", "HSE06+SOC single point with band energies (36 atoms, 4 k-points, bands at 1 k-point): 84 s on 32 vCPUs (AMD EPYC).", "Together these used 76 vCPU-minutes."]}}